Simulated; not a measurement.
{"formula": "Er5Au2Sb", "space_group": "I4/mcm", "property": "surface energy and work function", "of": {"face": "(0 0 1)", "terminations": ["Sb, with 2 Er at 1.39 Å beneath it as cut", "2 Er, with ErAu2 at 1.82 Å beneath it as cut"]}, "method": {"name": "r²SCAN on a slab", "program": "our DFT code", "known_error": "In our r²SCAN tests, work functions were 0.2 eV too low on average and up to 0.7 (37 faces of 16 crystals), and five elements' mean surface energies within 21% of measurement; compounds' are untested."}, "notes": ["The surface stress is rough: in our test on one face of a metal, it went from 0.8 to 1.9 N/m with the mesh and the thickness.", "The cut breaks 18.9 Er–Er (3.50 to 3.72 Å) and 15.8 Er–Sb (3.21 to 3.31 Å) bonds per nm², for the two new faces together.", "The slab's two sides differ, so its energy and stress are their means, and any pair of numbers is in the order of the terminations.", "The slab is bare and stoichiometric. A learned potential (PET-OMat) chose its cut and starting positions, from which r²SCAN relaxed it, with its middle held. A reconstruction may have been missed, and no other thickness was tried.", "The values leave out spin–orbit coupling.", "The remaining notes are on the crystal's structure and ground state.", "Er is calculated as trivalent, with its 4f electrons held in the core, so their moment and levels are left out. Its PAW file is pslibrary's, regenerated with an added f projector that was set by agreement with VASP.", "The ground state's values with spin–orbit coupling are our DFT code's without it, plus the changes that VASP finds in r²SCAN, since our DFT code can't add it with our PAW files that hold 4f electrons in the core."], "structure": {"cell": {"a": 7.963, "c": 12.822}, "sites": [["Er", "4c", 0, 0, 0], ["Er", "16l", 0.1553, 0.6553, 0.1419], ["Au", "8h", 0.3624, 0.8624, 0], ["Sb", "4a", 0, 0, 0.25]], "relaxed_in": "r²SCAN", "starting_structure": "a calculated one from the Materials Project", "slab": {"atoms": 32, "thickness_A": 12.8, "surface_cell": {"a": 7.96, "b": 7.96, "gamma": 90.0}}}, "values": {"mean_surface_energy_J_per_m2": 0.98, "work_function_eV": [4.4, 3.04], "mean_tensile_surface_stress_averaged_over_directions_N_per_m": 0.6, "outer_atoms_move_out_from_slab_middle_A": [{"Sb": -0.16}, {"Er": -0.1}]}, "ground_state": {"method": "r²SCAN", "program": "our DFT code", "energy_above_hull_meV_per_atom": 10, "magnetic_order_without_4f_moments": "none"}, "notes_on_the_results": {"notes": ["Another cut of this face gives 0.92 J/m²."]}, "run_times": {"this_property": ["The learned potential PET-OMat, first guess at the structure, which DFT may not use (16 atoms): 12 s on 4 vCPUs (AMD EPYC).", "The learned potential PET-OMat, screening and relaxations of candidate slabs, 3 runs (at most 112 atoms): from 61 s (1 face) to 4.9 min (13 faces) on 16 vCPUs (AMD EPYC), summing to 6.9 min.", "Our DFT code, r²SCAN relaxation in a fixed cell, 6 runs (cell with vacuum): from 27 s (32 atoms, 25 k-points, 5 steps) to 5.2 min (64 atoms, 15 k-points, 5 steps) on 16 vCPUs, summing to 14 min.", "Our DFT code, r²SCAN single point, 11 runs: from 29 s (32 atoms, 49 k-points, cell with vacuum) to 5.8 min (64 atoms, 28 k-points, cell with vacuum) on 16 vCPUs, summing to 21 min.", "Together these used 11 vCPU-hours.", "These runs were for 6 cuts of its faces together."]}}